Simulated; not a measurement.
{"property": "capture of carriers at a defect's level", "host": "monoclinic HfO₂", "formula": "HfO2", "space_group": "P2_1/c", "defect": "Al on a site of Hf next to S on a site of O", "symbol": "Al_Hf–S_O", "level": "(+2/+1)", "lies_on": "site 2 of O's 2 kinds (3 Hf at a mean 2.08 Å in the crystal)", "method": "Every value is calculated by DFT, and not measured, in our plane-wave PAW DFT code. Each is under its method's name: the screened hybrid HSE06; DD-r²SCAN, which is r²SCAN with a share of 1/ε∞ = 0.22 of unscreened exact exchange; the middle-range hybrid HISS; or plain r²SCAN, whose gap is too narrow. The cell has 144 sites, on r²SCAN's lattice, with one mean-value k-point and smooth cutoffs centred on 510 eV (HSE06 and HISS) and 540 eV (DD-r²SCAN and r²SCAN). Each charge's start came from a search of many sites, shapes and spins in r²SCAN and HSE06, on an earlier build. HSE06 relaxed those starts. To find two states that a downhill path joins, one charge's structure is then given the other charge and relaxed. Each method relaxed both states at those spins, and followed each along the line through the minima, with closed shells kept unpolarised. Lower electronic states were searched for at both minima's structures, and not at the other points. The points take a looser SCF tolerance than the default, which moved a test's energy by under 0.2 meV. Where the carrier leaves its orbital on the defect, the difference of the two curves is extended as a straight line. Levels have Kumagai and Oba's correction (Phys. Rev. B 89, 195205), and count from that method's own band edges. The ions beyond the cell are added, as a second vibration that a point charge displaces, to the relaxation energies, Huang–Rhys factors, light, barriers and cross-sections. Cross-sections follow Alkauskas, Yan and Van de Walle (Phys. Rev. B 90, 075202), on each method's anharmonic curves. All take HSE06's electron–phonon coupling with the bands within 26 meV of the edge, uncorrected for the cell's charge, and a point charge's Sommerfeld factor at HSE06's harmonic mean mass. That analysis is by our own code. There is no spin–orbit coupling, dispersion term, vibrational entropy or narrowing of the gap by vibrations.", "lab_check": {"result": "This kind missed most of the marks that were set before it was compared with measurements. Only its levels passed. The figures are HSE06's, mostly for Si, Ge and GaN, and no gate oxide or silicon nitride was checked.", "levels": "Passed in HSE06 and DD-r²SCAN, and missed in the other two. 55 of 57 were found, and missed by 0.13 eV on average (10% of the gap), and by up to 0.67. DD-r²SCAN's missed by 0.13, HISS's by 0.18 and r²SCAN's by 0.28. Differences within a host missed by 0.14 eV, which is 90% of their mean size, though those over 0.2 eV had the right sign in 93% of pairs. The only three in oxides (Ga₂O₃ and ZnO) were all about 0.4 eV too shallow (34 to 71% of their depth). HSE06's gaps of GaN and AlN are 8% too narrow, and the other hybrids' 5 to 16% too wide. Oxides' gaps may be further off.", "relaxation_energies": "Missed. 20 were too large by 0.17 eV on average (53% of the measured mean), as an offset and not a factor, and the other hybrids' were larger still. In GaN about 0.07 eV of that comes from how the measured ones are defined. Changes within a host were good to 28%, and those over 0.1 eV had the right sign in 96% of pairs. Ten phonon energies were 37% too low, largely as they leave out the ions beyond the cell.", "light": "Missed. All 16 energies were too low, by 0.45 eV on average (17%; DD-r²SCAN's missed by 12% and HISS's by 11%) and by up to 1.3 in ZnO, though changes over 0.2 eV within a host all had the right sign. Ten widths in GaN were within 11% on average, but their order was unreliable.", "cross_sections": "Missed badly. 30 of 44 got a value. The 16 that release under three times their relaxation energy were off by a median factor of 10, and by up to 10⁵. The other 14 were off by a median factor of about 6,000, and by up to 10¹⁰ or more, nearly all too low, as were all 7 at attractive centres.", "barriers": "Missed. The cross-sections' own had a value for only 11, which missed by 0.02 eV on average, or as much as their size. Of the 16 classical barriers on the curves, 8 were under 0.1 eV, and the rest were 0.12 to 2.3 eV. So a high barrier or a small cross-section here doesn't show that the real capture is slow."}, "known_error": "A random sample, of 69 levels of 25 defects, was repeated in HSE06 in a cell about twice as large, at one k-point. In gaps over 2 eV the levels moved by 0.3% of the gap on average, the relaxation energies by 1.5% of their mean and the barriers by 5% of theirs. In narrower gaps those were 1.3%, 7% and 27%, the last mostly in a few cases. Cross-sections typically moved under twofold, but at worst by over 10⁵ (in Ge). By the later, fuller set of those repeats, about one in nine distances between the minima, and one in seven Huang–Rhys factors, moved by 10% or more. Searching 26 crossings in all coordinates changed their barriers by about 20% of their mean, and lowered 5 by over 0.1 eV. In a small cell, VASP's HSE06 repeated 172 sums of the two relaxation energies to 0.3% of their mean in the wider gaps, and to 0.5% in the narrower. In one more it ended in another electronic state, and was 55% higher. A barrier that rests on an extended curve is rough. Searching 61 defects again, with three times the random moves, found a lower state at 7 of their 183 stable charges (4%).", "definitions": "Q is the mass-weighted distance along the straight line from the higher charge's minimum (x = 0) to the lower's (x = 1). A charge's relaxation energy is its energy at the other's structure above its own minimum. Its phonon energy is from the cell's curvature along Q about that minimum, and its Huang–Rhys factor counts the phonons in its relaxation. A barrier on the curves is the least classical energy at which the two states meet, with the carrier at its band's edge. Tunnelling or a crossing off the line can make a real activation energy far lower, and a repulsive centre's field adds to it. Marcus's is (released − λ)²/4λ, for the mean relaxation energy λ, where the two are within twofold. A capture is inverted if it releases more than the final charge's relaxation energy. Light's energies are vertical ones, between the level and that band's edge. They're given where they lie in the gap and both charges keep the carrier on the defect, and don't show that it glows. A width is at half height, for a Gaussian. It takes one vibration along the line for all those in the cell, and so is narrower than they would give wherever soft and stiff ones both take part. A cross-section is for direct capture by many phonons alone, into one final structure, and is the coefficient over √(3kT/m), with the density-of-states mass. It leaves out capture through excited or hydrogen-like states, other vibrations, Auger capture and light, so a real one can be far larger. The carrier is taken to be in its band, though many oxides trap holes by themselves. A host's atom between the sites, with an empty site beside it, has sometimes just swung aside by about 1 Å, with its bonds whole. A small v is a vacancy.", "notes_with_values_in_HSE06_unless_they_name_another_method": ["In this host HSE06 traps a hole with no defect, about 0.11 eV from its band's edge. So a defect binds one only by as much as its level is deeper than that.", "Some of these results are doubtful; see the notes after them."], "band_gap_eV": {"HSE06": 5.72, "DD-r²SCAN": 6.58, "HISS": 6.58, "r²SCAN": 4.59}, "level_above_valence_band_eV": {"HSE06": 1.22, "DD-r²SCAN": 1.63, "HISS": 1.68, "r²SCAN": 0.52}, "distance_between_the_minima_u½Å": {"HSE06": 3.13, "DD-r²SCAN": 3.1, "HISS": 3.08, "r²SCAN": 3.02}, "longest_move_of_an_atom_Å": {"HSE06": 0.28, "DD-r²SCAN": 0.27, "HISS": 0.27, "r²SCAN": 0.26}, "part_of_each_relaxation_energy_from_ions_beyond_the_cell_eV": 0.28, "states": [{"charge": 2, "net_spin_μB": 1, "structure_in_HSE06": "One S lies between the sites, with 1 O at 1.62 Å, 1 Al at 2.21 Å and 4 Hf at 2.94 to 3.11 Å. One Al lies between the sites, with 3 O at 1.71 to 1.75 Å and 1 S at 2.21 Å. A 7-fold site of Hf is empty, 1.26 Å from the S and 1.02 Å from the Al. A 3-fold site of O is empty, 1.18 Å from the S and 2.82 Å from the Al. The two empty sites are 2.04 Å apart. Those two atoms are 2.21 Å apart.", "relaxation_is_a_rough_one_from_an_extended_curve_in": "r²SCAN", "relaxation_energy_eV": {"HSE06": 1.15, "DD-r²SCAN": 1.19, "HISS": 1.25, "r²SCAN": 0.97}, "phonon_energy_meV": {"HSE06": 29, "DD-r²SCAN": 29, "HISS": 30, "r²SCAN": 27}, "Huang_Rhys_factor": {"HSE06": 34.0, "DD-r²SCAN": 34.0, "HISS": 35.0, "r²SCAN": 29.0}}, {"charge": 1, "net_spin_μB": 0, "structure_in_HSE06": "One S lies between the sites, with 1 O at 1.68 Å, 1 Al at 2.22 Å and 4 Hf at 2.74 to 3.12 Å. One Al lies 0.83 Å from a 7-fold site of Hf, with 3 O at 1.73 to 1.77 Å and 1 S at 2.22 Å. A 3-fold site of O is empty, 1.00 Å from the S and 2.66 Å from the Al. Those two atoms are 2.22 Å apart.", "relaxation_energy_eV": {"HSE06": 1.5, "DD-r²SCAN": 1.55, "HISS": 1.62, "r²SCAN": 1.32}, "phonon_energy_meV": {"HSE06": 33, "DD-r²SCAN": 33, "HISS": 35, "r²SCAN": 31}, "Huang_Rhys_factor": {"HSE06": 41.0, "DD-r²SCAN": 41.0, "HISS": 42.0, "r²SCAN": 36.0}}], "electron_capture": {"reaction": "Al_Hf–S_O(+2) + e⁻ → Al_Hf–S_O(+1)", "centre": "attractive", "energy_released_eV": {"HSE06": 4.5, "DD-r²SCAN": 4.95, "HISS": 4.9, "r²SCAN": 4.07}, "barrier_rests_on_an_extended_curve_in": "r²SCAN", "Marcus's_barrier_eV": {"HSE06": 1.91, "DD-r²SCAN": 2.34, "HISS": 2.09, "r²SCAN": 1.86}, "emitted_light_eV": {"HSE06": 3.0, "DD-r²SCAN": 3.4, "HISS": 3.28, "r²SCAN": 2.74}, "its_width_at_0_K_eV": {"HSE06": 0.61, "DD-r²SCAN": 0.63, "HISS": 0.65, "r²SCAN": 0.58}, "absorbed_light_that_frees_the_carrier_eV": {"HSE06": 5.65, "DD-r²SCAN": 6.14, "HISS": 6.15}, "doubts_on_the_cross_section": "In HSE06 the capture releases over three times its relaxation energy, where one vibration gives far too little, and other routes usually take over. An attractive centre often captures much faster through its hydrogen-like states.", "direct_multiphonon_cross_section_at_300_K_cm²": {"HSE06": "under 1e-24", "DD-r²SCAN": "under 1e-24", "HISS": "under 1e-24", "r²SCAN": "under 1e-24"}, "in_HSE06": {"coupling_eV_per_u½Å": 0.014, "coupling_taken_at": "Al_Hf–S_O(+1)", "Sommerfeld_factor_at_300_K": 21.0}}, "hole_capture": {"reaction": "Al_Hf–S_O(+1) + h⁺ → Al_Hf–S_O(+2)", "centre": "repulsive", "energy_released_eV": {"HSE06": 1.22, "DD-r²SCAN": 1.63, "HISS": 1.68, "r²SCAN": 0.52}, "barrier_rests_on_an_extended_curve_in": "HSE06 and r²SCAN", "barrier_on_the_curves_eV": {"HSE06": 0.0, "DD-r²SCAN": 0.06, "HISS": 0.05, "r²SCAN": 0.06}, "Marcus's_barrier_eV": {"HSE06": 0.0, "DD-r²SCAN": 0.01, "HISS": 0.01, "r²SCAN": 0.09}, "emitted_light_eV": {"HSE06": 0.07, "DD-r²SCAN": 0.44, "HISS": 0.43}, "absorbed_light_that_frees_the_carrier_eV": {"HSE06": 2.72, "DD-r²SCAN": 3.18, "HISS": 3.3, "r²SCAN": 1.84}, "direct_multiphonon_cross_section_at_300_K_cm²": {"HSE06": 2.8e-18, "DD-r²SCAN": 6.6e-19, "HISS": 7.6e-19, "r²SCAN": 2.7e-19}, "its_range_among_the_hybrids_in_decades": 0.6, "in_HSE06": {"coupling_eV_per_u½Å": 0.0071, "coupling_taken_at": "Al_Hf–S_O(+2)", "Sommerfeld_factor_at_300_K": 0.0014, "coefficient_at_300_K_cm³_per_s": 1.9e-11, "cross_section_cm²": {"150 K": 4.3e-19, "450 K": 6.1e-18}, "its_activation_energy_near_300_K_eV": 0.06}}, "agreement_between_methods": {"the_level_lies": {"in the gap's lower half": "HSE06, DD-r²SCAN, HISS and r²SCAN"}, "the_lower_barrier_on_the_curves_is": {"the hole's": "HSE06, DD-r²SCAN, HISS and r²SCAN"}, "the_electron's_capture_is": {"inverted": "HSE06, DD-r²SCAN, HISS and r²SCAN"}, "the_hole's_capture_is": {"inverted": "HSE06, DD-r²SCAN and HISS", "not inverted": "r²SCAN"}, "range_of_λ_among_the_hybrids_as_percent_of_its_mean": 8}, "atoms_in_HSE06": {"orbital_that_takes_the_carrier": "By Löwdin's projections at x = 0.5 and one k-point, which can make like atoms differ, it has 48% on S1 (mostly p), 24% on O5 (mostly p) and 5% on O1 (mostly p), and 2% on the half of the atoms that is furthest from the defect.", "bonds_and_near_distances_that_change_most_Å_from_+2_to_+1": ["S1–O5 2.30 → 2.71", "Hf1–S1 3.037 → 2.737", "Hf5–O5 2.204 → 2.081", "Hf3–O5 2.157 → 2.087", "Hf4–O1 2.246 → 2.179", "Hf3–O10 2.144 → 2.205", "Hf3–S1 3.065 → 3.123"], "columns": "atom | place at x = 0, in Å from the defect's middle | move to x = 1, in Å | moments at x = 0 and 1, in μB | Bader charges likewise", "nearest_atoms": ["S1 | 0.02 0.75 0.30 | 0.23 0.15 -0.01 | 0.46 0.00 | 0.26 -0.24", "Al1 | -0.31 -1.43 0.13 | -0.02 0.19 0.01 | 0.01 0.00 | 2.54 2.53", "O1 | 0.51 0.56 1.84 | 0.00 -0.08 0.05 | 0.05 0.00 | -1.31 -1.26", "O3 | -1.11 -1.96 -1.29 | 0.02 0.04 0.03 | 0.00 0.00 | -1.54 -1.54", "O4 | -1.45 -2.00 1.33 | 0.00 0.06 0.00 | 0.00 0.00 | -1.53 -1.53", "Hf1 | 2.60 2.25 -0.27 | -0.02 -0.02 0.01 | 0.04 0.00 | 2.72 2.71", "Hf2 | -0.09 1.82 -2.62 | -0.01 0.00 -0.01 | 0.01 0.00 | 2.73 2.73", "O6 | -1.51 0.75 -1.60 | -0.04 0.01 -0.05 | 0.02 0.00 | -1.35 -1.37", "O8 | 1.13 0.26 -3.13 | 0.00 0.00 -0.01 | 0.00 0.00 | -1.37 -1.37", "O9 | 1.26 3.59 0.46 | 0.04 0.08 -0.03 | 0.00 0.00 | -1.36 -1.35", "Hf3 | -2.63 2.17 -0.31 | 0.05 -0.06 0.04 | 0.01 0.00 | 2.79 2.79", "Hf4 | 2.14 -0.90 2.34 | -0.01 -0.01 0.00 | 0.01 0.00 | 2.77 2.77", "Hf5 | -3.09 -0.84 2.32 | -0.01 0.04 0.01 | 0.01 0.00 | 2.79 2.79", "O10 | -3.41 2.87 -2.17 | 0.00 0.00 0.02 | 0.00 0.00 | -1.36 -1.36"]}, "curves_in_HSE06": {"columns": "x | Q in u½Å | the cell's energy in eV above its own minimum, of Al_Hf–S_O(+2) | of Al_Hf–S_O(+1). Brackets mark a point that the curve leaves out, as one charge's electrons are changing their state there or before it, and a dash one that wasn't obtained.", "points": ["-1.56 | -4.88 | 2.548 | (7.030)", "-1.15 | -3.59 | 1.398 | 5.364", "-0.77 | -2.41 | 0.614 | 3.752", "-0.39 | -1.22 | 0.152 | 2.341", "0.00 | 0.00 | 0.000 | 1.215", "0.25 | 0.78 | 0.058 | 0.685", "0.50 | 1.57 | 0.227 | 0.306", "0.75 | 2.35 | 0.499 | 0.077", "1.00 | 3.13 | 0.865 | 0.000", "1.34 | 4.19 | (1.469) | 0.145", "1.68 | 5.27 | – | 0.610", "2.03 | 6.34 | – | 1.414", "2.37 | 7.43 | – | 2.619"]}, "host_crystal": {"primitive_cell_Å": ["5.1136 0.0000 -0.0068", "0.0000 5.1816 0.0000", "-0.8647 0.0000 5.2237"], "supercell_matrix": [[-1, 2, -1], [1, 2, 1], [2, -1, -1]], "nearest_image_Å": 12.4, "means_over_directions_in_r²SCAN": {"optical_permittivity": 4.55, "static_permittivity": 17.6, "mean_longitudinal_optical_phonon_meV": 83}, "masses_of_one_band_and_valley_in_HSE06": {"electron": {"density_of_states": 1.6, "harmonic_mean": 1.3}, "hole": {"density_of_states": 3.1, "harmonic_mean": 2.7}}}, "notes_on_the_results": {"notes_with_values_in_HSE06_unless_they_name_another_method": ["This Al_Hf–S_O(+2) lies 0.41 eV above the lowest that was found at that charge, and so is metastable.", "In Al_Hf–S_O(+2), S has left its site.", "In Al_Hf–S_O(+2), Al has left its site.", "Al_Hf–S_O(+2) is never the lowest charge (a negative U), by at least 1.09 eV: +3 and -1 are equal at 2.41 eV from the valence band's edge, though their lowest states and its own aren't all on one kind of site.", "Al_Hf–S_O(+1) is never the lowest charge (a negative U), by at least 0.31 eV: +3 and -1 are equal at 2.41 eV from the valence band's edge, though their lowest states and its own aren't all on one kind of site."]}, "run_times": ["HSE06 relaxation and search for lower electronic states in our DFT code, 4 runs (144 atoms): 32 to 36 s each on one H100.", "HSE06 in our DFT code: both charges' relaxations, the points of both curves, and the searches for lower electronic states (144 atoms): 219 s on one H100.", "HSE06 relaxation of the perfect supercell, and band edges in the primitive cell, in our DFT code (144 atoms): 19 s on one H200.", "HSE06 electron–phonon couplings with the band edges in our DFT code (144 atoms): 146 s on one H100.", "DD-r²SCAN in our DFT code: both charges' relaxations, the points of both curves, and the searches for lower electronic states (144 atoms): 309 s on one H100.", "DD-r²SCAN relaxation of the perfect supercell, and band edges in the primitive cell, in our DFT code (144 atoms): 17 s on one H200.", "HISS in our DFT code: both charges' relaxations, the points of both curves, and the searches for lower electronic states (144 atoms): 302 s on one H100.", "HISS relaxation of the perfect supercell, and band edges in the primitive cell, in our DFT code (144 atoms): 49 s on one H200.", "r²SCAN in our DFT code: both charges' relaxations, the points of both curves, and the searches for lower electronic states (144 atoms): 1,196 s on 32 vCPUs (AMD EPYC 9755).", "r²SCAN relaxation of the perfect supercell, and band edges in the primitive cell, in our DFT code (144 atoms): 20 s on 32 vCPUs (AMD EPYC)."]}